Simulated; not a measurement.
{"formula": "Cr2P5O16", "space_group": "P2/c", "property": "relaxed structure and formation energy", "method": {"name": "r²SCAN+U (U = 1 eV on Cr)", "program": "dft", "known_error": "On oxides and halides with a U in our tests, it missed measured formation enthalpies by 0.03 eV per atom and volumes by 1% on average. Its competing phases and elements may have used any of our builds. Put on one zero, their energies agreed within 0.13 meV per atom in nine of ten, but about one magnetic run in fifty ended in another state."}, "notes": ["The hull is built from a list of measured and predicted phases of these elements, in the same method. Most of those were relaxed by a learned potential and then loosely by DFT, which in a few left the potential's cell as it was.", "The energies of the metals with a U, and of O₂, F₂ and Cl₂, each have a shift that is fitted to measured formation enthalpies.", "A label such as P1 counts that element's sites, in the structure's order.", "The formation energy is relative to Cr's fitted energy, black P (measured enthalpies usually start from red P or else from white P, which lies higher) and O₂'s fitted energy.", "Our list of phases has no other structure of this formula, so none was compared.", "The relaxed crystal is itself among the listed phases, one from the Materials Project.", "In our tests on oxides, the gap in r²SCAN with a U missed measured ones by 0.5 eV on average, and was about as often too wide as too narrow.", "r²SCAN+U can choose the wrong magnetic order, or give one to a crystal that really has none."], "caution": "Some of these results are doubtful; see the notes after them.", "structure": {"cell": {"a": 4.975, "b": 6.661, "c": 18.643, "beta": 90.76}, "sites": [["Cr", "4g", 0.2454, 0.1815, 0.4072], ["P", "2e", 0, 0.261, 0.25], ["P", "4g", 0.2444, 0.1248, 0.5764], ["P", "4g", 0.2643, 0.4605, 0.1309], ["O", "4g", 0.0454, 0.0502, 0.9294], ["O", "4g", 0.0671, 0.3585, 0.0821], ["O", "4g", 0.1482, 0.1427, 0.3056], ["O", "4g", 0.2046, 0.4107, 0.213], ["O", "4g", 0.2229, 0.3061, 0.633], ["O", "4g", 0.336, 0.2152, 0.5063], ["O", "4g", 0.4342, 0.0227, 0.111], ["O", "4g", 0.4429, 0.4216, 0.3816]], "relaxed_in": "r²SCAN+U (U = 1 eV on Cr)", "before_relaxation": {"source": "a calculated one from the Materials Project", "space_group": "P2/c", "cell": {"a": 5.065, "b": 6.767, "c": 18.815, "beta": 90.04}, "sites": [["Cr", "4g", 0.2562, 0.1803, 0.4067], ["P", "2e", 0, 0.2592, 0.25], ["P", "4g", 0.2374, 0.1236, 0.5779], ["P", "4g", 0.2519, 0.4599, 0.1291], ["O", "4g", 0.0515, 0.0539, 0.9281], ["O", "4g", 0.0525, 0.3611, 0.0815], ["O", "4g", 0.1548, 0.1439, 0.3041], ["O", "4g", 0.1988, 0.4092, 0.2114], ["O", "4g", 0.2124, 0.3078, 0.6328], ["O", "4g", 0.337, 0.2057, 0.5075], ["O", "4g", 0.4193, 0.0231, 0.1141], ["O", "4g", 0.4594, 0.4221, 0.3857]]}}, "values": {"formation_energy_eV_per_atom": -2.375, "energy_above_hull_meV_per_atom": 9, "band_gap_eV": 0.2, "gap_is_direct": true, "least_direct_gap_eV": 0.2, "density_g_per_cm3": 2.77, "volume_Å3_per_atom": 13.43, "magnetic_order": "ferromagnetic", "kind_of_order_is_decided_in_this_method": false, "net_moment_μB_per_formula_unit": 5.0, "dimensions_of_bonding": 3, "is_polar": false, "nearest_neighbours_Å": {"P–O": 1.49, "Cr–O": 1.89}, "neighbours": {"Cr": "6 O at 1.89 to 1.97 Å [CrO₆ octahedron, angles 86 to 93°]", "P1, P2 and P3": "4 O at 1.49 to 1.61 Å", "O1, O2, O3, O6, O7 and O8": "1 P at 1.49 to 1.53 Å and 1 Cr at 1.89 to 1.97 Å (P–O–Cr 133 to 142°)", "O4 and O5": "2 P at 1.57 to 1.61 Å (132 to 136° apart)"}, "lowest_mixture_of_other_formulas": [{"formula": "CrP3O9", "space_group": "P2_1/c", "share_of_atoms": 0.565, "formation_energy_eV_per_atom": -2.431, "structure_is_from": "the Materials Project"}, {"formula": "Cr2P4O13", "space_group": "P2_1/c", "share_of_atoms": 0.413, "formation_energy_eV_per_atom": -2.445, "structure_is_from": "the Materials Project"}, {"formula": "O2", "share_of_atoms": 0.022}], "energy_above_that_mixture_meV_per_atom": 9}, "notes_on_the_results": {"notes": ["DFT reaches this structure both by itself and after a learned potential has taken the relaxation's first steps. No distortion of lower symmetry was looked for, except any that an order of spins or orbitals brings, so the crystal may be unstable against one.", "Through its 6 O, Cr shares corners with 6 P. Through their 4 O, P1 and P3 each share corners with 2 Cr and 2 P (P–O–P 132 to 136°). Through its 4 O, P2 shares corners with 3 Cr and 1 P (P–O–P 136°).", "The magnetic order is undecided, since the lowest states are too close to rank with confidence.", "Occupations of the d shells' natural orbitals, out of 1 for each spin, with U = 1 eV on Cr: Cr, majority 0.97 × 2, 0.72, 0.32, 0.30 and minority 0.26, 0.25, 0.11, 0.10 × 2.", "The electrons with a U may settle in several states, and this is the lowest that a search found in this cell.", "The band gap is direct, at the zone-boundary point k = (0.5, 0, 0). Both edges of the gap belong to the majority spin. The conduction bands are as low at the zone-boundary point k = (0, 0.5, 0), to within 0.01 eV. Here k is in the reciprocal axes of the conventional cell."]}, "run_times": {"relaxation_and_ground_state": ["The learned potential PET-OMat, first guess at the structure, which DFT may not use (46 atoms): 13 s on 4 vCPUs (AMD EPYC).", "r²SCAN+U single point, 31 runs: from 11 s (46 atoms, 12 k-points, spin-polarised, light settings) to 4.7 min (46 atoms, 160 k-points, spin-polarised) on 16 vCPUs (AMD EPYC), summing to 21 min.", "r²SCAN+U search for the lowest filling of the orbitals, 3 runs (46 atoms, 9 k-points, spin-polarised, light settings): 14 s to 3.2 min each on 16 vCPUs (AMD EPYC), summing to 4.0 min.", "r²SCAN+U relaxation, 4 runs (46 atoms, spin-polarised): from 34 s (16 k-points, 6 steps) to 5.0 min (60 k-points, 9 steps) on 16 vCPUs (AMD EPYC), summing to 11 min.", "r²SCAN+U single point with band energies, 2 runs (46 atoms, 60 k-points, spin-polarised): 67 s (bands at 40 k-points) and 72 s (bands at 65 k-points) on 16 vCPUs (AMD EPYC).", "Together these used 10 vCPU-hours."]}}